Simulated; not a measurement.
{"formula": "LaNi2ZnAl4", "space_group": "Immm", "property": "optical response and colour of a metal", "method": {"name": "r²SCAN", "program": "dft", "known_error": "In our tests on 21 metals, its reflectance near 633 nm missed the measured one by 4 percentage points in the median, but by 19 to 28 in copper, TiN and AuAl₂, and in an earlier test by 38 in VN."}, "notes": ["The spectrum is that of independent particles, without local fields or spin–orbit coupling. The free electrons' damping isn't calculated, but taken as 0.1 eV. The transitions between bands are smeared by 0.1 eV, and their lifetimes, which would smooth peaks and dips, are left out.", "A reflectance is a flat surface's at normal incidence, and the colour is that of its mirror reflection in daylight. They and ε are means over polarisations. The film is free-standing and has that mean ε, and the sunlight is AM1.5G. The sphere is far smaller than the wavelength, and a value for a range is a mean over photon energy. The dip is the lowest clear local minimum from 390 to 750 nm, and its place is only rough.", "r²SCAN misplaces the f levels of La, so the transitions from or to them are unreliable.", "The lowest plasmon is taken as the first energy at which ε₁ rises through zero with an ε₂ under 2, or under 5 if that zero is sharp. The strongest peak of energy loss can lie far higher. Over 8 eV ε₁ often grazes zero, so the plasmon can be many eV wide, and another zero could have counted. Its energy hasn't been tested against measurement."], "values": {"unscreened_plasma_energy_of_free_electrons_eV": 4.71, "least_unscreened_plasma_energy_over_polarisations_eV": 4.1, "polarisation_of_plasmon_and_onset": "along a", "lowest_plasmon_eV": 14.37, "interband_onset_eV": null, "reflectance_percent": {"450 nm": 53, "550 nm": 51, "633 nm": 50, "650 nm": 51}, "permittivity_at_633_nm": {"ε1": 0.81, "ε2": 17}, "dip_in_reflectance": {"wavelength_nm": 600, "reflectance_percent": 49}, "interband_ε2": {"0.5 eV": 48, "0.75 eV": 45, "1 eV": 33, "1.25 eV": 23, "1.5 eV": 19, "2 eV": 16, "3 eV": 14, "5 eV": 8.9}, "colour_CIELAB": {"L*": 77, "a*": -2, "b*": -2, "C*": 2}, "sunlight_absorbed_by_an_opaque_piece_percent": 41, "daylight_through_a_10_nm_film_percent": 24, "width_of_hyperbolic_range_eV": 0.0, "absorption_of_a_small_sphere_in_water_um2_per_um3": {"400 to 700 nm": 15, "700 to 1350 nm": 6.1}, "mean_interband_ε2_from_800_to_2500_nm": 34}, "structure": {"cell": {"a": 3.972, "b": 7.033, "c": 9.654}, "sites": [["La", "2a", 0, 0, 0], ["Ni", "4j", 0.5, 0, 0.2594], ["Zn", "2d", 0.5, 0, 0.5], ["Al", "8l", 0, 0.1875, 0.3395]], "relaxed_in": "r²SCAN", "starting_structure": "a calculated one, made by putting other elements into a structure from the Materials Project or the Crystallography Open Database and relaxing it with the learned potential PET-OMat"}, "ground_state": {"method": "r²SCAN", "program": "dft", "energy_above_hull_meV_per_atom": 34, "magnetic_order": "none"}, "notes_on_the_results": {"notes": ["The free electrons' plasma energy is 4.71 eV (5.3 along a, 4.1 along b and 4.7 along c). The plasmon is given for light polarised along a, where the crystal conducts best. That polarisation's ε₁ first rises through zero at 1.95 eV, but with an ε₂ of 14 that is too damped to count as a plasmon. The lowest zero that is sharp, or has little loss, is the plasmon at 14.37 eV.", "For light polarised along a, the ε₂ of the transitions between bands is already over 1 at 0.3 eV, the lowest energy that is looked at, so no onset is given. A clear window, in which it stays under 1 just above the plasmon, is looked for only where the plasmon lies under 5 eV.", "At 633 nm, depending on the polarisation, it reflects 47% along a, 50% along b and 52% along c, a contrast of 5 points.", "The absorption of a small sphere of it in water has no strong, clear peak between 0.5 and 5 eV, but rises to 59 μm² per μm³ by 5 eV. The sphere's plasmon needs ε₁ near −3.5 and a small ε₂.", "From 2.21 eV to 2.65 eV, ε₁ is negative for one polarisation and positive for another, and that is the widest of several such stretches. But to count as hyperbolic it has to be larger in size than ε₂ in both, and no such range is 0.05 eV wide. Within that stretch it comes nearest at 2.33 eV, where ε is 3.2 + 16i along a, 2.8 + 20i along b and −4.2 + 21i along c."]}, "run_times": {"this_property": ["r²SCAN single point with independent-particle optics (8 atoms, 540 k-points, 270-point k-mesh for the optics, 100 bands, k·p interpolation between the k-points): 87 s on 4 vCPUs (AMD EPYC)."]}}